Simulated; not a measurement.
{"material": "amorphous SiO₂/largely crystalline HfO₂ with an oxide layer of 75% Lu and 25% Ga", "family": "dipole layers between amorphous silica and largely crystalline hafnia", "design": {"dopant": "Ga", "codopant": "Lu", "share": 75}, "added_cations_1e14_per_cm2": {"Ga": 1.81, "Lu": 5.44}, "method": "Learned potentials made this structure. NEP89 quenched the two films, and PET-MAD relaxed them, and then, with every mass set to 25 u, melted the middle of the stack at 5000 K, held it at 3200 K for 4.5 ps, cooled it to 1400 K in 9 ps and then to 100 K, and relaxed it. r²SCAN at 500 eV (PAW, Γ point, dipole correction) then relaxed it for up to 12 steps, towards 0.12 eV/Å. Atoms tagged 0 stayed where the potentials put them, and those tagged 2 moved as one body. The undoped stacks' and crystalline oxides' values were calculated beforehand in the DFT code, with the same PAW files. A threshold shift is the vacuum step of a blank, which is the same stack with a layer of HfO₂, less this stack's.", "check_against_measurements": "This method missed its check: for six elements, differences between mean shifts were 0.32 V off, where 0.25 was allowed and predicting no change gives 0.44. That supports a large change's direction, and not its size. The other quantities are unchecked. No measured shift was compared for Ga. No measured shift was compared for Lu.", "limits": "There is no silicon channel, gate metal or fixed charge, and the layer was put at the interface by hand. The potentials have no explicit long-range electrostatics. PET-MAD's energies favour large dipoles more than r²SCAN's do, so it probably exaggerates differences between layers. The slab's free faces can set its gap. The melt's height is fixed by an assumed volume for each oxide, which the added thickness mostly repeats.", "note": "This is one small glass. Its step scatters from glass to glass by 0.6 to 1.2 V, depending on the layer, so only the mean of many is a prediction. A state's shares are as the DFT code divides it among the atoms, and another division would give other shares.", "zero_of_the_shifts": "The blank only adds HfO₂ to HfO₂, which should shift nothing, yet its vacuum step lies 0.26 ± 0.05 V from that of the stack with no layer, for an unknown cause. So the zero of these shifts is unsure by about that much, and those from the blank were mostly more negative than the measured ones. This layer's mean shift is negative from the blank and positive from the stack with no layer, so the calculation doesn't show which way it moves a threshold.", "threshold_shift_of_all_cells_V": {"mean": -0.138, "standard_error": 0.07, "cells": 128, "mean_from_the_stack_with_no_layer": 0.127}, "r2SCAN": {"vacuum_step_hafnia_less_silica_eV": -1.841, "slab_gap_eV": 3.952, "highest_filled_state_shares": {"O": 0.92, "Si": 0.01, "Hf": 0.05, "Lu": 0.01, "Ga": 0.0}, "lowest_empty_state_shares": {"O": 0.39, "Si": 0.0, "Hf": 0.61, "Lu": 0.0, "Ga": 0.0}, "threshold_shift_V": 0.565, "largest_force_left_eV_per_angstrom": 1.094, "dopants": {"Ga": {"effective_coordination_number": 3.52, "oxygen_bond_angstrom": 1.837, "share_of_its_oxygens_on_Si": 0.75, "share_of_its_oxygens_on_Hf": 0.25}, "Lu": {"effective_coordination_number": 5.44, "oxygen_bond_angstrom": 2.205, "share_of_its_oxygens_on_Si": 0.64, "share_of_its_oxygens_on_Hf": 0.56}}, "Si_O_Si_bridges": 36, "oxygens_on_one_Si": 25, "O_O_bonds": 0}, "structure_from_the_learned_potentials": {"cell_angstrom": [10.5, 10.5, 29.0], "elements": "O O O O O O Si O Si Si Si O O O O O Si Si Si O O O O O O Si Si Si O O O Si O O O O Si O O O O Si O O O O Si Si O O Si Si O O Si O O O O O Si Si Si Si O O O Si O O O Si O O Hf O O Hf Hf Hf O O O Hf O O O O Hf O O O Hf O O Hf O O O O Hf O Hf O O Hf O O O O O O Hf Hf Hf O Hf Hf O O O Hf Hf O Hf O O O Hf O Hf O O O O O O O O Hf Hf O O Hf Lu O O O O Lu Lu Lu Lu Lu Ga O O O O Ga O O O O", "tags": "01000110010010111010110110011101111010000110111101110000110000011010101022221112112112212212212122211122122221112211111112221112121121212122221111111111111111111111", "positions_angstrom": [[2.609, 7.785, 8.215], [7.659, 4.69, 11.097], [5.663, 5.964, 8.432], [4.306, 8.141, 6.267], [8.296, 1.01, 6.104], [3.154, 2.165, 19.584], [9.228, 1.801, 18.345], [8.242, 5.737, 7.427], [5.286, 4.387, 8.366], [9.013, 9.656, 13.732], [10.488, 8.053, 6.381], [6.395, 3.799, 7.357], [9.685, 2.472, 16.923], [2.153, 3.563, 5.647], [5.167, 3.748, 9.815], [1.175, 9.675, 9.521], [2.576, 1.601, 14.729], [8.825, 5.439, 5.941], [1.283, 8.109, 9.082], [3.838, 4.085, 7.704], [4.262, 1.325, 9.66], [10.41, 4.032, 10.271], [0.274, 1.742, 5.937], [3.763, 6.114, 16.297], [1.368, 6.295, 13.374], [6.728, 1.001, 6.434], [0.624, 3.317, 6.181], [5.352, 5.858, 15.89], [7.724, 6.942, 9.72], [9.03, 0.238, 18.227], [6.477, 1.127, 8.062], [5.531, 0.419, 9.174], [9.152, 6.753, 11.937], [6.566, 0.121, 10.407], [4.093, 2.785, 11.911], [6.797, 8.0, 7.451], [0.968, 3.232, 9.314], [1.538, 8.068, 5.863], [9.853, 0.628, 8.132], [2.889, 5.972, 6.192], [6.051, 10.086, 6.01], [0.686, 2.715, 16.347], [9.324, 10.452, 10.496], [4.785, 4.361, 5.287], [0.042, 9.409, 13.315], [2.5, 3.493, 9.86], [3.944, 2.794, 10.337], [0.039, 0.316, 9.527], [9.567, 6.902, 5.643], [0.809, 1.698, 9.796], [7.949, 0.373, 11.26], [7.722, 6.301, 11.228], [9.976, 4.324, 5.611], [4.895, 9.647, 8.332], [7.15, 6.618, 8.244], [6.222, 2.207, 5.45], [5.915, 1.194, 14.212], [8.666, 0.494, 14.619], [7.487, 4.775, 5.178], [0.604, 3.731, 7.736], [3.409, 4.463, 6.17], [5.507, 8.925, 7.013], [6.265, 3.812, 5.736], [7.172, 0.765, 15.231], [1.333, 7.264, 10.426], [0.049, 7.833, 8.033], [5.175, 0.919, 18.751], [2.859, 7.511, 6.632], [4.157, 5.497, 13.745], [9.984, 9.557, 6.032], [7.936, 9.818, 12.505], [9.77, 0.587, 6.525], [8.81, 3.572, 21.808], [1.817, 8.823, 21.815], [7.06, 10.236, 22.293], [3.56, 1.177, 23.822], [1.432, 4.859, 18.084], [1.729, 8.901, 19.735], [3.225, 0.78, 17.916], [5.312, 2.324, 23.396], [7.034, 10.054, 20.22], [8.98, 4.891, 18.03], [3.565, 8.868, 23.773], [2.794, 7.96, 17.004], [2.89, 0.492, 13.612], [1.813, 6.101, 22.005], [7.063, 6.427, 23.817], [0.027, 9.751, 20.168], [7.062, 4.986, 22.292], [1.812, 3.573, 21.811], [5.466, 3.814, 18.346], [5.315, 3.57, 21.809], [3.561, 10.236, 22.297], [3.579, 1.118, 15.966], [8.812, 8.821, 21.811], [5.272, 5.722, 19.231], [0.063, 6.427, 23.82], [5.31, 0.849, 22.008], [7.062, 1.178, 23.818], [8.126, 1.92, 11.712], [7.642, 7.821, 16.395], [6.493, 6.798, 12.125], [8.811, 2.324, 23.393], [3.563, 3.619, 23.767], [9.299, 7.833, 17.911], [1.814, 7.572, 23.397], [1.812, 0.851, 22.007], [0.061, 1.179, 23.82], [3.564, 6.425, 23.818], [5.868, 4.405, 15.392], [1.223, 6.747, 15.943], [3.454, 9.949, 20.083], [0.062, 10.238, 22.296], [3.562, 4.986, 22.291], [8.666, 9.198, 19.358], [0.119, 4.923, 20.257], [8.834, 4.151, 19.81], [5.029, 2.618, 19.822], [7.013, 5.117, 20.166], [5.957, 7.15, 15.08], [4.241, 8.568, 13.161], [5.313, 7.573, 23.393], [1.812, 2.324, 23.395], [0.061, 8.869, 23.771], [5.346, 9.334, 19.216], [4.361, 7.478, 19.104], [10.276, 2.476, 19.45], [8.812, 0.848, 22.005], [1.609, 3.586, 19.469], [5.31, 8.821, 21.808], [2.341, 5.296, 14.819], [0.787, 4.193, 15.673], [5.313, 6.098, 22.003], [8.77, 6.138, 15.935], [7.059, 8.87, 23.768], [2.707, 8.799, 15.267], [7.062, 3.62, 23.769], [1.89, 9.799, 17.915], [0.059, 3.62, 23.766], [0.062, 4.988, 22.293], [8.813, 7.573, 23.396], [8.813, 6.1, 22.005], [4.334, 9.396, 17.324], [10.5, 6.152, 17.444], [4.656, 9.898, 14.891], [3.747, 4.692, 20.106], [9.84, 4.424, 12.976], [8.664, 8.317, 14.646], [6.7, 9.749, 15.75], [0.486, 5.714, 11.445], [5.02, 3.198, 13.66], [9.687, 6.35, 14.054], [7.278, 3.838, 16.985], [2.08, 9.008, 13.271], [8.934, 3.53, 11.653], [7.866, 2.578, 18.891], [1.032, 1.614, 15.197], [7.192, 1.92, 16.319], [6.208, 6.075, 17.313], [5.141, 7.017, 13.237], [1.474, 7.362, 18.535], [6.95, 8.506, 18.262], [3.036, 3.177, 14.496], [1.733, 2.33, 17.578]]}, "structure_after_r2SCAN": {"cell_angstrom": [10.5, 10.5, 29.0], "elements": "O O O O O O Si O Si Si Si O O O O O Si Si Si O O O O O O Si Si Si O O O Si O O O O Si O O O O Si O O O O Si Si O O Si Si O O Si O O O O O Si Si Si Si O O O Si O O O Si O O Hf O O Hf Hf Hf O O O Hf O O O O Hf O O O Hf O O Hf O O O O Hf O Hf O O Hf O O O O O O Hf Hf Hf O Hf Hf O O O Hf Hf O Hf O O O Hf O Hf O O O O O O O O Hf Hf O O Hf Lu O O O O Lu Lu Lu Lu Lu Ga O O O O Ga O O O O", "tags": "01000110010010111010110110011101111010000110111101110000110000011010101022221112112112212212212122211122122221112211111112221112121121212122221111111111111111111111", "positions_angstrom": [[2.609, 7.785, 8.215], [7.743, 4.596, 10.938], [5.663, 5.964, 8.432], [4.306, 8.141, 6.267], [8.296, 1.01, 6.104], [2.273, 1.619, 19.39], [8.434, 1.332, 18.037], [8.242, 5.737, 7.427], [5.286, 4.387, 8.366], [8.474, 9.302, 13.765], [10.488, 8.053, 6.381], [6.395, 3.799, 7.357], [8.954, 2.009, 16.642], [2.153, 3.563, 5.647], [5.158, 3.744, 9.819], [1.24, 9.771, 9.414], [1.892, 1.18, 14.452], [8.825, 5.439, 5.941], [1.287, 8.186, 9.069], [3.838, 4.085, 7.704], [4.257, 1.311, 9.62], [10.418, 4.084, 10.24], [0.274, 1.742, 5.937], [2.834, 5.637, 16.098], [1.02, 6.377, 13.11], [6.728, 1.001, 6.434], [0.624, 3.317, 6.181], [4.396, 5.477, 15.422], [7.645, 6.92, 9.744], [8.157, -0.227, 17.97], [6.477, 1.127, 8.062], [5.527, 0.416, 9.155], [8.659, 6.773, 12.017], [6.584, 0.127, 10.353], [4.048, 2.672, 11.892], [6.797, 8.0, 7.451], [0.967, 3.246, 9.323], [1.538, 8.068, 5.863], [9.853, 0.628, 8.132], [2.889, 5.972, 6.192], [6.051, 10.086, 6.01], [-0.028, 2.272, 16.096], [9.372, 10.337, 10.509], [4.785, 4.361, 5.287], [-0.513, 8.756, 13.574], [2.512, 3.43, 9.814], [3.945, 2.765, 10.314], [0.036, 0.339, 9.524], [9.567, 6.902, 5.643], [0.701, 1.744, 9.88], [7.957, 0.293, 11.214], [7.398, 6.152, 11.182], [9.976, 4.324, 5.611], [4.895, 9.647, 8.332], [7.15, 6.618, 8.244], [6.222, 2.207, 5.45], [5.325, 0.423, 13.909], [8.054, 0.085, 14.684], [7.487, 4.775, 5.178], [0.604, 3.731, 7.736], [3.409, 4.463, 6.17], [5.507, 8.925, 7.013], [6.265, 3.812, 5.736], [6.485, 0.283, 15.1], [1.187, 7.494, 10.532], [0.049, 7.833, 8.033], [4.305, 0.42, 18.537], [2.859, 7.511, 6.632], [3.544, 5.359, 13.809], [9.984, 9.557, 6.032], [7.757, 9.667, 12.36], [9.77, 0.587, 6.525], [7.884, 3.023, 21.592], [0.891, 8.274, 21.599], [6.135, 9.688, 22.078], [2.635, 0.628, 23.607], [0.462, 4.38, 17.903], [0.844, 8.427, 19.484], [2.399, 0.308, 17.67], [4.386, 1.775, 23.18], [6.131, 9.586, 20.017], [8.049, 4.539, 17.884], [2.64, 8.319, 23.558], [1.905, 7.528, 16.692], [2.241, 0.077, 13.345], [0.888, 5.552, 21.79], [6.137, 5.879, 23.602], [-0.864, 9.255, 19.959], [6.136, 4.438, 22.076], [0.887, 3.024, 21.595], [4.536, 3.271, 18.054], [4.39, 3.021, 21.594], [2.636, 9.687, 22.081], [2.891, 0.685, 15.712], [7.886, 8.272, 21.596], [4.374, 5.199, 18.909], [-0.862, 5.878, 23.604], [4.385, 0.301, 21.792], [6.137, 0.629, 23.602], [8.213, 1.805, 11.743], [6.791, 7.372, 16.271], [5.978, 6.36, 11.901], [7.886, 1.776, 23.178], [2.638, 3.07, 23.552], [8.467, 7.408, 17.76], [0.889, 7.023, 23.182], [0.887, 0.302, 21.791], [-0.864, 0.63, 23.605], [2.638, 5.877, 23.603], [5.162, 4.053, 15.083], [0.33, 6.337, 15.679], [2.562, 9.435, 19.879], [-0.863, 9.689, 22.08], [2.637, 4.438, 22.076], [7.779, 8.762, 19.161], [-0.79, 4.374, 20.067], [7.941, 3.608, 19.58], [4.133, 2.124, 19.588], [6.054, 4.512, 19.934], [5.154, 6.905, 14.911], [3.695, 8.231, 12.852], [4.387, 7.024, 23.178], [0.887, 1.775, 23.18], [-0.864, 8.32, 23.556], [4.457, 8.806, 19.039], [3.534, 6.959, 19.017], [9.426, 1.975, 19.197], [7.886, 0.299, 21.79], [0.768, 3.104, 19.257], [4.385, 8.272, 21.593], [1.547, 4.895, 14.472], [0.163, 3.742, 15.461], [4.387, 5.55, 21.788], [8.06, 5.788, 15.72], [6.134, 8.321, 23.552], [2.038, 8.318, 14.952], [6.137, 3.072, 23.554], [1.032, 9.341, 17.662], [-0.866, 3.071, 23.551], [-0.864, 4.439, 22.077], [7.887, 7.024, 23.181], [7.888, 5.551, 21.79], [3.482, 8.868, 17.134], [9.621, 5.717, 17.262], [3.975, 9.346, 14.746], [2.831, 4.152, 19.854], [9.854, 4.44, 12.923], [7.793, 8.015, 14.543], [5.987, 9.386, 15.829], [-0.025, 5.906, 11.273], [4.537, 2.447, 13.79], [9.251, 6.45, 14.056], [6.402, 3.53, 16.765], [1.524, 8.487, 12.848], [8.941, 3.447, 11.674], [7.049, 2.112, 18.509], [0.351, 1.188, 14.932], [6.293, 1.691, 15.846], [5.249, 5.608, 16.995], [4.61, 6.708, 12.982], [0.626, 6.894, 18.289], [6.085, 7.93, 18.158], [2.385, 2.753, 14.205], [0.976, 1.874, 17.35]]}, "run_times": ["melt and quench of 2 cells with the learned potential PET-MAD, 64 runs (164 atoms): 2,304 to 6,166 s each on 4 vCPUs (AMD EPYC, Intel Xeon).", "r²SCAN relaxation, 128 runs (164 atoms): 111 to 1,505 s each on 16 vCPUs (AMD EPYC, Intel Xeon).", "HSE06 single point, 4 runs (164 atoms): 470 to 1,416 s each on 16 vCPUs (AMD EPYC, Intel Xeon)."]}